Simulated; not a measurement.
{"formula": "LaPd2SnAs", "space_group": "P4/nmm", "property": "band gap", "method": {"name": "HSE06, without phonons or spin–orbit coupling", "program": "dft", "known_error": "In our tests HSE06 closed several narrow gaps, of up to 0.3 eV, and an optical one of 0.75 eV. A zero can also be false where the real crystal has a lower symmetry."}, "values": {"band_gap_eV": 0.0, "band_gap_with_spin_orbit_eV": null}, "structure": {"origin_choice": 2, "cell": {"a": 4.62, "c": 10.05}, "sites": [["La", "2c", 0.25, 0.25, 0.2682], ["Pd", "2a", 0.75, 0.25, 0], ["Pd", "2c", 0.25, 0.25, 0.6037], ["Sn", "2c", 0.25, 0.25, 0.8675], ["As", "2b", 0.75, 0.25, 0.5]], "relaxed_in": "r²SCAN", "starting_structure": "a calculated one from the Open Quantum Materials Database"}, "ground_state": {"method": "r²SCAN", "program": "dft", "energy_above_hull_meV_per_atom": 124, "band_gap_eV": 0.0, "band_gap_with_spin_orbit_eV": 0.0, "magnetic_order": "none"}, "notes_on_the_results": {"notes": ["HSE06 with spin–orbit coupling wasn't run, since so plain a metal would have no gap with it either."]}, "run_times": {"this_property": ["HSE06 single point with band energies (10 atoms, 64 k-points, bands at 4 k-points): 42 s on 16 vCPUs (Intel Xeon)."]}}